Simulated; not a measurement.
{"formula": "CaCu2Al4", "space_group": "Pnma", "property": "electric field gradients and quadrupole couplings", "method": {"name": "r²SCAN", "program": "dft", "known_error": "In our tests on 74 crystals, 83 quadrupole couplings of various elements lay typically 10% from the measured ones, and within 25% four times in five, though small ones can be far off."}, "notes": ["The gradients are for atoms at rest. Vzz is the tensor's principal value of largest size. A coupling is the size of eQVzz/h, for the isotope's tabulated quadrupole moment Q (Stone, IAEA, INDC(NDS)-0833, 2021). A site's number counts its element's sites in the structure's order."], "caution": "Some of these results are doubtful; see the notes after them.", "values": {"sites": {"Ca": {"Vzz_1e21_V_per_m2": 0.93, "asymmetry": 0.31, "isotope": "43Ca", "quadrupole_coupling_size_MHz": 0.913, "highest_NQR_line_MHz": 0.194}, "Cu1": {"Vzz_1e21_V_per_m2": 0.48, "asymmetry": 0.01, "Vzz_axis": "towards a neighbouring Al", "isotope": "63Cu", "quadrupole_coupling_size_MHz": 2.56, "highest_NQR_line_MHz": 1.28}, "Cu2": {"Vzz_1e21_V_per_m2": 1.38, "asymmetry": 0.71, "Vzz_axis": "at 90° to its shortest bond (to Al)", "isotope": "63Cu", "quadrupole_coupling_size_MHz": 7.32, "highest_NQR_line_MHz": 3.96}, "Al1": {"Vzz_1e21_V_per_m2": -1.3, "asymmetry": 0.78, "isotope": "27Al", "quadrupole_coupling_size_MHz": 4.61, "highest_NQR_line_MHz": 1.26}, "Al2": {"Vzz_1e21_V_per_m2": -1.53, "asymmetry": 0.47, "isotope": "27Al", "quadrupole_coupling_size_MHz": 5.44, "highest_NQR_line_MHz": 1.57}, "Al3": {"Vzz_1e21_V_per_m2": -1.18, "asymmetry": 0.16, "isotope": "27Al", "quadrupole_coupling_size_MHz": 4.17, "highest_NQR_line_MHz": 1.25}, "Al4": {"Vzz_1e21_V_per_m2": 2.08, "asymmetry": 0.13, "isotope": "27Al", "quadrupole_coupling_size_MHz": 7.36, "highest_NQR_line_MHz": 2.2}}}, "structure": {"cell": {"a": 16.91, "b": 4.057, "c": 7.081}, "sites": [["Ca", "4c", 0.1173, 0.25, 0.0159], ["Cu", "4c", 0.24, 0.25, 0.5327], ["Cu", "4c", 0.4602, 0.25, 0.835], ["Al", "4c", 0.0975, 0.25, 0.5045], ["Al", "4c", 0.3007, 0.25, 0.2183], ["Al", "4c", 0.3083, 0.25, 0.839], ["Al", "4c", 0.463, 0.25, 0.2219]], "relaxed_in": "r²SCAN", "starting_structure": "a calculated one from the Alexandria database"}, "ground_state": {"method": "r²SCAN", "program": "dft", "energy_above_hull_meV_per_atom": 33, "magnetic_order": "none"}, "notes_on_the_results": {"notes": ["At Cu1, a coarser mesh of k-points changes the gradient by 23%.", "At Cu2, a coarser mesh of k-points changes the gradient by 14%.", "By Löwdin's projections, Cu1's d orbitals hold 9.69 electrons, and dxy + dx²−y² − (dxz + dyz)/2 − dz² is 0.00, with z along the axis of Vzz; Cu2's d orbitals hold 9.70 electrons, and dxy + dx²−y² − (dxz + dyz)/2 − dz² is −0.05, with z along the axis of Vzz. These counts move charge from anions to cations, so they compare only between sites with like neighbours, and to about 0.03 electron. A positive imbalance makes Vzz more positive, but uneven p orbitals, which aren't counted, often outweigh it.", "At Ca, Al1, Al2, Al3 and Al4, a coarser mesh of k-points may change the gradient by up to a quarter, or by 0.04 × 10²¹ V/m² where it is small."]}, "run_times": {"this_property": ["r²SCAN single point with electric field gradients, 2 runs (28 atoms): 10 s (112 k-points) and 27 s (252 k-points) on 16 vCPUs.", "r²SCAN single point (28 atoms, 180 k-points): 32 s on 16 vCPUs (AMD EPYC).", "Together these used 18 vCPU-minutes."]}}